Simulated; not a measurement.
{"formula": "Fr2SnCl6", "space_group": "Fm-3m", "property": "band gap", "method": {"name": "HSE06, without phonons or spin–orbit coupling, but for the values that name the coupling", "program": "dft"}, "notes": ["The change that spin–orbit coupling makes to the gap is from HSE06 made self-consistent with it.", "The remaining notes are on the crystal's structure and ground state.", "Nearly all the compounds of Fr from which the hull is built are copies of like elements' compounds, so a missing competing phase is likelier than usual."], "structure": {"cell": {"a": 10.436}, "sites": [["Fr", "8c", 0.25, 0.25, 0.25], ["Sn", "4a", 0, 0, 0], ["Cl", "24e", 0.2352, 0, 0]], "relaxed_in": "r²SCAN+rVV10", "starting_structure": "a guess, made by putting other elements into another crystal's structure, with its cell estimated from like compounds, by learned potentials and a fit to DFT's volumes"}, "values": {"band_gap_eV": 4.02, "gap_type": "direct", "valence_top_at": "Γ", "conduction_bottom_at": "Γ", "least_direct_gap_eV": 4.02, "band_gap_with_spin_orbit_eV": 4.0, "least_direct_gap_with_spin_orbit_eV": 4.0}, "ground_state": {"method": "r²SCAN+rVV10", "program": "dft", "energy_above_hull_meV_per_atom": 0, "band_gap_eV": 3.13, "band_gap_with_spin_orbit_eV": 3.12, "magnetic_order": "none"}, "notes_on_the_results": {"on_the_method": {"known_error": "In our tests on ten ionic halides to which it gave 4 to 6 eV, HSE06 was 1.1 to 2.6 eV narrower than the measured band gap."}}, "run_times": {"this_property": ["HSE06 single point with band energies (9 atoms, 16 k-points, bands at 2 k-points): 16 s on 16 vCPUs (Intel Xeon).", "HSE06 single point (9 atoms, 16 k-points): 4 s on 16 vCPUs (AMD EPYC).", "HSE06+SOC single point (9 atoms, 16 k-points): 72 s on 32 vCPUs (Intel Xeon).", "Together these used 44 vCPU-minutes."]}}